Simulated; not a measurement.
{"formula": "SrRhO2", "space_group": "Cmcm", "property": "Bader charges", "method": {"name": "r²SCAN, with Bader's analysis of the density", "program": "our DFT code", "known_error": "In our tests on over 100 crystals, our DFT code's and VASP's mean charges of an element differed by 0.01 e in the median, and by about 0.3 e at most, in perchlorates, where our DFT code's match a calculation with all the electrons."}, "notes": ["A Bader charge is not an oxidation state: in a salt it's usually smaller, and in an alloy it also counts how the atoms share the space.", "Our own script averages the atoms' charges, and gives any maximum of the density on a bond between two like atoms of a non-metal or metalloid to those atoms.", "Electrons between the atoms, as in an electride, count as an atom's unless the density has a maximum there.", "The remaining notes are on the crystal's structure and ground state.", "Without a U, r²SCAN can turn an insulating oxide or halide with moments into a metal.", "r²SCAN can give a metal moments that are too large, or that the real one lacks, and can choose the wrong order."], "caution": "The crystal's structure or ground state is in some doubt; see the notes after the results.", "structure": {"cell": {"a": 5.582, "b": 8.685, "c": 4.989}, "sites": [["Sr", "4c", 0, 0.3492, 0.25], ["Rh", "4a", 0, 0, 0], ["O", "8g", 0.2391, 0.0984, 0.25]], "relaxed_in": "r²SCAN", "starting_structure": "a calculated one from the Alexandria database"}, "values": {"mean_charges_e": {"Sr": 1.61, "Rh": 0.68, "O": -1.15}, "mean_basin_volumes_Å3": {"Sr": 17.0, "Rh": 16.9, "O": 13.3}}, "ground_state": {"method": "r²SCAN", "program": "our DFT code", "energy_above_hull_meV_per_atom": 80, "magnetic_order": "ferromagnetic", "kind_of_order_is_decided_in_this_method": false}, "notes_on_the_results": {"notes": ["The remaining notes are on the crystal's structure and ground state.", "The magnetic order is undecided, since the lowest states are too close to rank with confidence."]}, "run_times": {"this_property": ["Our DFT code, r²SCAN single point with Bader charges (8 atoms, 672 k-points, spin-polarised): 21 s on 16 vCPUs (AMD EPYC)."]}}